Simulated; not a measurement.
{"film": "amorphous InGaZnO₄ of low density (5.24 g/cm³)", "defect": "one added H", "series": "Added H atoms in amorphous InGaZnO₄ of low density (5.24 g/cm³), from site to site", "method": "Plane-wave PAW DFT in our DFT code, at the one k-point (¼, ¼, ¼) and at the film's own fixed lattice. r²SCAN found the structures, with the middle of a smooth cutoff at 330 eV in the searches and then at 540 eV. HSE06, DD-PBE0 and HISS are single points at those structures, at 510 eV. DD-PBE0 has 1/ε∞ = 0.307 of exact exchange, by the film's calculated ε∞, and HISS is a double range-separated hybrid. An even number of electrons was relaxed without spin, and then tested for a lower magnetic state in r²SCAN, but in the hybrids only at saddles with a narrow gap. \"HSE06, relaxed\" is no single point, but has each structure converged again in HSE06. At each charge DFT relaxed starting structures about the site, and for a full shell that stayed there a learned potential proposed more. The lowest form at the site was taken, which needn't be the lowest in the cell. Where hops were searched, it then settled, step by step, into any lower minimum that it reaches with its electrons kept, either over less than 0.2 eV or, if that minimum is no hop away, by a way no higher than its lowest hop. Values are for the settled form unless they say otherwise. H was searched throughout one sphere, of radius 3.5 Å about an O, so its forms lie at different places. At +1 it's a hydroxyl. At −1 it was searched as H⁻ on metal, and separately as a hydroxyl beside two electrons that metals trap within 4.2 Å of the H, and a level takes the lower of those in each method unless it says otherwise. That second search mostly began by drawing two metals together as the O between them made way. It had no learned potential, hops or settling, so how fast its form arises is unknown, and charge 0 wasn't started from it. A hop moves an O or H by over 1.5 Å to another site, or changes what an H is bonded to. It keeps any trapped electrons at every minimum and saddle on its way, and in r²SCAN has a barrier back of at least 0.15 eV. Its barrier is r²SCAN's highest saddle over the start, with no zero-point energy or correction for images. Where it has several, those within 0.1 eV of that one were tested too, and some lower ones, as where its prefactor is large. Its rate adds the waiting time over any of them that lengthens the wait by a quarter or more in some method. An untested one may still be the slowest. A rate is along that one way, and counts no time in any minimum but the start. A hop's end may fall further. A single hop may be undone, so these aren't the activation energies of diffusion. Climbing-image nudged elastic bands (NEBs) ran towards the likeliest neighbouring minima. A saddle was sought at each hump, and any that converged was relaxed down both sides, until saddles, or NEBs with no hump, joined the two ends, or a few rounds had run. The lowest hops found are given, with each sort of end in turn. Rates are from harmonic transition-state theory with quantum modes and no thermal expansion, times Skodje and Truhlar's tunnelling factor for a parabolic barrier. A prefactor is one saddle's rate divided by exp(−barrier/kT), so it includes the zero-point energy, which the barrier leaves out. Every method's rate has r²SCAN's prefactor, in which any other mode within 15 cm⁻¹ of zero counts as 15. The modes are the whole cell's, at the lower cutoff. Structures and charges are r²SCAN's. In, Ga and Zn count as bonded to O within 2.65, 2.35 and 2.5 Å, and to H within 2.45, 2.2 and 2.25. A bond to O is broken or made if it passes that by 0.15 Å on both sides. Coordinates are in Å from the O, the vacant site, the H or the middle of two H.", "film's_making": "The film is modelled by 8 cubic, periodic and stoichiometric cells of 168 atoms, with no surface and no hydrogen of their own. A learned potential cooled each from a melt, at 10 K/ps from 1,900 to 700 K, in a swollen box that it then released, which left it less dense, with wider voids. r²SCAN relaxed the cells to zero pressure, though a cube keeps a shear stress of about 1 GPa, and aged them: it put a vacancy (neutral, and +2) or a proton at each O, or a hydride beside each metal atom, relaxed, undid that and relaxed again, and kept any form that was over 0.04 eV lower with no O–O or metal–metal bond. A wider search can still find lower ones. A sputtered or ALD film isn't made so, and its structure may differ.", "known_errors": "At 34 sites r²SCAN's search was repeated with twice the effort and another seed. Of their 50 lowest barriers, 37 stayed within 0.05 eV. The rest moved by a median of 24%, and three several-fold, mostly as the defect began in another form. At the full cutoff and with opposite finite differences, 12 hops' r²SCAN prefactors moved by 0.08 of a decade (root mean square; 20%), but the harmonic approximation itself wasn't tested. Converged again in cells eight times as large, in r²SCAN at the lower cutoff, 61 barriers moved by 0.10 eV (root mean square; 12% of their mean), and most where the defect rearranges the film widely. Nine more had saddles whose filled level lay over r²SCAN's conduction edge or within 0.3 eV of it, and at least four of those ionised. Even with their electrons kept at the defect, the nine fell by 25% on average (17% in HSE06 at those structures), and two by over 75%. At the same structures, 31 r²SCAN barriers differed in VASP by 0.05 eV (root mean square; 6%). Against the RPA at the same structures, 36 barriers of defects with H were on average 12% lower in r²SCAN, and 7 to 8% in HSE06 and DD-PBE0, while HISS's scattered by 12%. For 24 of bare vacancies, the root mean square difference was 5% in HSE06 and DD-PBE0, 10% in r²SCAN and 14% in HISS. ", "lab_check": "We found no measurement of single hops in a film, or of H⁻'s, so only H⁺'s long-range diffusion was tested. For H⁺ in crystalline In₂O₃, HSE06's diffusivity at 450 °C was 6 times the measured one, within our bar of 30 times, but its activation energy was 44% (0.21 eV) too high, which misses our bar of 25%. In amorphous InGaZnO₄, HSE06's diffusivity (a geometric mean of eight cells) was off from four measured ones by a factor of 12 (from the logarithms' root mean square), within the bar of 30, being about 12 times too low at 100 °C and 19 times too high at 400. Its activation energy was 54% (0.44 eV) over the slope through those four, which misses the bar of 25%, and the other methods' were 46 to 68% over. The search was widened after the first comparison, in which HSE06 had a factor of 14 and 61%. The four are from one study, by way of a later paper's figure, of films rich in H whose ratio we took to be 1:1:1, and don't lie on one line: deuterium's slope up to 200 °C is 0.89 eV, and H's from 300 °C is 1.29. In crystalline ZnO, where we set no bar as measured slopes disagree, HSE06's diffusivity at 300 °C was about 85 times two measured ones, which traps may lower. Models of films' anneals and transistors' drift that were built on like calculations have missed their tests against measurements.", "cell": {"atoms": "In24 Ga24 Zn24 O96", "side_Å": 13.49, "film's_density_g/cm³": 5.24}, "site": "cell 6, site 94, an O that was chosen at random, apart from its cell's others", "charges": [{"charge": "+1", "start": {"hydrogen_is": "a hydroxyl", "hydrogen": [{"nearest_O_Å": 0.987, "next_O_Å": 1.78, "between_those_O_Å": 2.75, "nearest_O's_metals": "In at 2.13 Å (5 O), In at 2.19 Å (6 O)", "Bader_charge_e": 0.61}]}, "search": "15 relaxations at neighbouring places, 25 NEBs and 32 saddles", "hops": [{"hop": "the proton moves to another O", "saddles_on_the_way": 1, "H_moves_Å": [0.57], "film's_change": {"furthest_move": "In by 0.84 Å", "move_over_0.5_Å": "1 In and 1 O", "bonds_broken": "1 In–O and 1 Ga–O", "bonds_made": "1 In–O"}, "saddle": {"its_unstable_mode_moves_most": "In", "hydrogen": [{"nearest_O_Å": 1.015, "next_O_Å": 1.71, "between_those_O_Å": 2.71, "nearest_O's_metals": "In at 2.15 Å (5 O), In at 2.15 Å (5 O)", "Bader_charge_e": 0.62}], "moving_O's_metals": "In at 2.07 Å (5 O), In at 2.11 Å (6 O)", "atoms_within_3.5_Å_of_the_moving_O_xyz": "O 0.00 0.00 0.00; H -1.46 0.19 0.87; In 1.15 1.50 0.84; In -0.97 -0.35 -1.84; O -2.30 0.50 1.33; In 1.78 -1.68 -1.37; O -0.25 -2.41 -1.45; O 1.02 -0.17 -2.79; O -1.23 1.68 -2.26; O 2.72 0.18 1.42; O -0.27 3.14 0.76; O 2.04 2.36 -0.93; O -2.89 -1.09 -1.15; In 0.75 2.02 -2.52", "imaginary_wavenumber_cm⁻¹": 93}, "end": {"hydrogen_is": "a hydroxyl", "hydrogen": [{"nearest_O_Å": 0.984, "next_O_Å": 1.97, "between_those_O_Å": 2.93, "nearest_O's_metals": "In at 2.15 Å (5 O), In at 2.15 Å (5 O)", "Bader_charge_e": 0.61}]}, "end_over_the_start_eV": {"r²SCAN": 0.44, "HSE06": 0.46, "DD-PBE0": 0.49, "HISS": 0.55, "HSE06, relaxed": 0.43}, "barrier_eV": {"r²SCAN": 0.59, "HSE06": 0.62, "DD-PBE0": 0.66, "HISS": 0.71, "HSE06, relaxed": 0.6}, "barrier's_range_across_methods": {"eV": 0.12, "percent_of_their_mean": 20}, "zero-point_change_eV": -0.05, "rates": {"100 °C": {"prefactor_THz": 43.0, "log10_of_the_rate_per_second": {"r²SCAN": 5.7, "HSE06": 5.2, "DD-PBE0": 4.8, "HISS": 4.0, "HSE06, relaxed": 5.6}, "range_in_decades": 1.7, "H's_rate_over_D's": 1.2}, "250 °C": {"prefactor_THz": 33.0, "log10_of_the_rate_per_second": {"r²SCAN": 7.9, "HSE06": 7.5, "DD-PBE0": 7.2, "HISS": 6.7, "HSE06, relaxed": 7.8}, "range_in_decades": 1.2, "H's_rate_over_D's": 1.1}, "400 °C": {"prefactor_THz": 29.0, "log10_of_the_rate_per_second": {"r²SCAN": 9.1, "HSE06": 8.8, "DD-PBE0": 8.6, "HISS": 8.1, "HSE06, relaxed": 9.0}, "range_in_decades": 0.9, "H's_rate_over_D's": 1.1}}}, {"hop": "the proton moves to another O", "saddles_on_the_way": 2, "H_moves_Å": [1.2], "film's_change": {"furthest_move": "Ga by 1.21 Å", "move_over_0.5_Å": "1 Ga, 2 O and 2 In", "bonds_broken": "1 In–O and 1 Ga–O", "bonds_made": "2 In–O and 2 Ga–O"}, "saddle": {"its_unstable_mode_moves_most": "H", "hydrogen": [{"nearest_O_Å": 1.19, "next_O_Å": 1.3, "between_those_O_Å": 2.44, "nearest_O's_metals": "In at 2.09 Å (6 O), In at 2.18 Å (5 O), In at 2.30 Å (5 O)", "Bader_charge_e": 0.61}], "atoms_within_3.5_Å_of_the_moving_H_xyz": "H 0.00 0.00 0.00; O -1.05 -0.36 -0.42; O 1.26 0.32 -0.04; In -0.09 -0.04 -2.25; O 0.83 -2.01 -1.54; O -1.53 1.08 1.91; In -0.85 -2.53 -0.30; In 2.14 1.91 1.00; In 2.67 -1.05 -0.99; In -2.89 -0.11 0.94; O -0.18 2.04 -2.27; O -2.42 -2.14 1.07; O 1.99 0.21 -2.79", "imaginary_wavenumber_cm⁻¹": 1036}, "end": {"hydrogen_is": "a hydroxyl", "hydrogen": [{"nearest_O_Å": 0.983, "next_O_Å": 1.95, "between_those_O_Å": 2.69, "nearest_O's_metals": "In at 2.10 Å (6 O), In at 2.27 Å (5 O), In at 2.35 Å (5 O)", "Bader_charge_e": 0.6}]}, "end_over_the_start_eV": {"r²SCAN": 0.57, "HSE06": 0.6, "DD-PBE0": 0.62, "HISS": 0.72, "HSE06, relaxed": 0.59}, "barrier_eV": {"r²SCAN": 0.94, "HSE06": 0.96, "DD-PBE0": 1.02, "HISS": 1.17, "HSE06, relaxed": 0.94}, "barrier's_range_across_methods": {"eV": 0.23, "percent_of_their_mean": 23}, "zero-point_change_eV": -0.14, "rates": {"100 °C": {"prefactor_THz": 490.0, "log10_of_the_rate_per_second": {"r²SCAN": 2.1, "HSE06": 1.8, "DD-PBE0": 1.0, "HISS": -1.1, "HSE06, relaxed": 1.9}, "range_in_decades": 3.1, "H's_rate_over_D's": 5.1}, "250 °C": {"prefactor_THz": 120.0, "log10_of_the_rate_per_second": {"r²SCAN": 5.1, "HSE06": 4.9, "DD-PBE0": 4.3, "HISS": 2.8, "HSE06, relaxed": 5.0}, "range_in_decades": 2.2, "H's_rate_over_D's": 3.1}, "400 °C": {"prefactor_THz": 58.0, "log10_of_the_rate_per_second": {"r²SCAN": 6.8, "HSE06": 6.6, "DD-PBE0": 6.2, "HISS": 5.0, "HSE06, relaxed": 6.7}, "range_in_decades": 1.7, "H's_rate_over_D's": 2.4}}}, {"hop": "the proton moves to another O", "saddles_on_the_way": 1, "H_moves_Å": [3.7], "film's_change": {"furthest_move": "O by 0.81 Å", "move_over_0.5_Å": "1 O", "bonds_made": "1 In–O"}, "saddle": {"its_unstable_mode_moves_most": "H", "hydrogen": [{"nearest_O_Å": 1.179, "next_O_Å": 1.3, "between_those_O_Å": 2.4, "nearest_O's_metals": "Ga at 1.84 Å (4 O), Zn at 1.95 Å (4 O), In at 2.38 Å (5 O)", "Bader_charge_e": 0.61}], "atoms_within_3.5_Å_of_the_moving_H_xyz": "H 0.00 0.00 0.00; O 0.95 0.36 0.61; O -1.00 0.21 -0.80; In -0.55 2.11 0.03; Ga 2.44 0.34 -0.47; In 0.21 -1.36 -2.28; Zn 1.01 0.88 2.48; O 1.90 -0.17 -2.15; O -0.14 2.50 2.01; O 1.39 -2.72 -1.23; O 0.41 2.79 -1.73; In -2.48 0.00 -2.46", "imaginary_wavenumber_cm⁻¹": 1015}, "end": {"hydrogen_is": "a hydroxyl", "hydrogen": [{"nearest_O_Å": 0.97, "next_O_Å": 2.69, "between_those_O_Å": 2.88, "nearest_O's_metals": "Ga at 1.90 Å (4 O), Zn at 1.99 Å (4 O), In at 2.49 Å (5 O)", "Bader_charge_e": 0.61}]}, "end_over_the_start_eV": {"r²SCAN": 0.78, "HSE06": 0.82, "DD-PBE0": 0.85, "HISS": 0.93, "HSE06, relaxed": 0.81}, "barrier_eV": {"r²SCAN": 1.11, "HSE06": 1.16, "DD-PBE0": 1.21, "HISS": 1.31, "HSE06, relaxed": 1.15}, "barrier's_range_across_methods": {"eV": 0.2, "percent_of_their_mean": 17}, "zero-point_change_eV": -0.15, "rates": {"100 °C": {"prefactor_THz": 3000.0, "log10_of_the_rate_per_second": {"r²SCAN": 0.5, "HSE06": -0.2, "DD-PBE0": -0.9, "HISS": -2.2, "HSE06, relaxed": -0.1}, "range_in_decades": 2.7, "H's_rate_over_D's": 5.0}, "250 °C": {"prefactor_THz": 730.0, "log10_of_the_rate_per_second": {"r²SCAN": 4.2, "HSE06": 3.7, "DD-PBE0": 3.2, "HISS": 2.2, "HSE06, relaxed": 3.8}, "range_in_decades": 2.0, "H's_rate_over_D's": 3.0}, "400 °C": {"prefactor_THz": 370.0, "log10_of_the_rate_per_second": {"r²SCAN": 6.3, "HSE06": 5.9, "DD-PBE0": 5.5, "HISS": 4.8, "HSE06, relaxed": 5.9}, "range_in_decades": 1.5, "H's_rate_over_D's": 2.4}}}]}, {"charge": "−1", "start": {"hydrogen_is": "H on metal", "hydrogen": [{"nearest_O_Å": 2.298, "its_metals": "Ga at 1.58 Å (4 O)", "Bader_charge_e": -0.43}]}, "search": "22 relaxations at neighbouring places, 16 NEBs and 22 saddles", "ionising": "It can give electrons to the conduction band, as it becomes a hydroxyl. In r²SCAN the lowest such way found has its top 0.98 eV over the start. That is only an upper bound, and has no rate, since the band lies well over its true edge at this k-point.", "hops": [{"hop": "H moves among the metals", "saddles_on_the_way": 1, "H_moves_Å": [3.36], "film's_change": {"furthest_move": "In by 0.70 Å", "move_over_0.5_Å": "1 In, 1 Ga and 2 O", "bonds_broken": "1 In–O and 1 Zn–O", "bonds_made": "1 In–O"}, "saddle": {"its_unstable_mode_moves_most": "H", "hydrogen": [{"nearest_O_Å": 2.116, "its_metals": "Ga at 1.59 Å (4 O), Ga at 2.03 Å (4 O)", "Bader_charge_e": -0.45}], "atoms_within_3.5_Å_of_the_moving_H_xyz": "H 0.00 0.00 0.00; Ga -1.45 0.23 0.61; Ga 0.81 -0.16 -1.85; O 1.69 1.01 -0.77; O -1.65 -1.63 0.03; O -1.13 2.18 0.46; Ga 0.48 2.44 -0.41; O 0.95 -2.00 -1.72; O -1.38 0.31 2.54; In -0.02 -2.95 -0.01; O -0.92 -0.12 -2.81; Zn 2.77 0.85 0.83; O 0.39 -2.32 1.98; O 1.74 1.12 2.66; O -3.38 0.35 0.70; Zn 1.82 -1.15 2.73", "imaginary_wavenumber_cm⁻¹": 108}, "end": {"hydrogen_is": "H on metal", "hydrogen": [{"nearest_O_Å": 2.34, "its_metals": "Ga at 1.72 Å (4 O), Zn at 2.03 Å (4 O)", "Bader_charge_e": -0.47}]}, "end_over_the_start_eV": {"r²SCAN": 0.57, "HSE06": 0.65, "DD-PBE0": 0.72, "HISS": 0.83, "HSE06, relaxed": 0.64}, "barrier_eV": {"r²SCAN": 0.85, "HSE06": 0.91, "DD-PBE0": 0.98, "HISS": 1.06, "HSE06, relaxed": 0.9}, "barrier's_range_across_methods": {"eV": 0.21, "percent_of_their_mean": 23}, "zero-point_change_eV": -0.04, "rates": {"100 °C": {"prefactor_THz": 52.0, "log10_of_the_rate_per_second": {"r²SCAN": 2.3, "HSE06": 1.4, "DD-PBE0": 0.5, "HISS": -0.6, "HSE06, relaxed": 1.6}, "range_in_decades": 2.9, "H's_rate_over_D's": 1.1}, "250 °C": {"prefactor_THz": 46.0, "log10_of_the_rate_per_second": {"r²SCAN": 5.5, "HSE06": 4.9, "DD-PBE0": 4.3, "HISS": 3.4, "HSE06, relaxed": 5.0}, "range_in_decades": 2.1, "H's_rate_over_D's": 1.1}, "400 °C": {"prefactor_THz": 44.0, "log10_of_the_rate_per_second": {"r²SCAN": 7.3, "HSE06": 6.8, "DD-PBE0": 6.3, "HISS": 5.7, "HSE06, relaxed": 6.9}, "range_in_decades": 1.6, "H's_rate_over_D's": 1.1}}}, {"hop": "from H on metal to a hydroxyl", "saddles_on_the_way": 1, "H_moves_Å": [4.4], "film's_change": {"furthest_move": "O by 1.00 Å", "move_over_0.5_Å": "1 O", "bonds_broken": "1 In–O and 1 Ga–O"}, "saddle": {"its_unstable_mode_moves_most": "H", "hydrogen": [{"nearest_O_Å": 1.316, "next_O_Å": 2.61, "between_those_O_Å": 3.17, "nearest_O's_metals": "Ga at 1.82 Å (4 O), Ga at 1.85 Å (4 O)", "its_metals": "Ga at 1.62 Å (3 O), Ga at 2.05 Å (4 O)", "Bader_charge_e": 0.06}], "atoms_within_3.5_Å_of_the_moving_H_xyz": "H 0.00 0.00 0.00; O 0.40 1.17 0.44; Ga -0.39 -1.56 0.19; Ga 1.83 0.71 -0.59; Ga -1.37 1.68 0.37; O -0.13 -1.42 2.19; O 2.37 -1.12 -0.57; O -2.28 1.05 -1.13; O -2.38 -1.54 0.54; O 1.63 1.10 -2.36; O -2.28 1.13 1.85; Zn -2.20 -0.75 2.34; O -0.31 -3.37 -0.18; Zn -3.30 -0.65 -0.95", "imaginary_wavenumber_cm⁻¹": 901}, "end": {"hydrogen_is": "a hydroxyl", "hydrogen": [{"nearest_O_Å": 0.968, "next_O_Å": 2.42, "between_those_O_Å": 2.66, "nearest_O's_metals": "Ga at 1.90 Å (4 O), Ga at 1.99 Å (4 O)", "Bader_charge_e": 0.59}], "trapped_electrons": {"of_the_highest_filled_level": "Ga with 3 O has 27% (and gains 0.87 e), Ga with 4 O has 12% (and gains 0.27 e)", "closest_of_those_metals": "Ga–Ga at 2.49 Å, against 2.90 in the perfect film"}}, "end_over_the_start_eV": {"r²SCAN": 0.15, "HSE06": 0.12, "DD-PBE0": 0.2, "HISS": 0.3, "HSE06, relaxed": 0.11}, "barrier_eV": {"r²SCAN": 1.57, "HSE06": 1.66, "DD-PBE0": 1.75, "HISS": 1.86, "HSE06, relaxed": 1.64}, "barrier's_range_across_methods": {"eV": 0.29, "percent_of_their_mean": 17}, "zero-point_change_eV": -0.07, "rates": {"100 °C": {"prefactor_THz": 590.0, "log10_of_the_rate_per_second": {"HSE06": -7.6, "DD-PBE0": -8.8, "HISS": -10.3, "HSE06, relaxed": -7.4}, "range_in_decades": 2.9, "H's_rate_over_D's": 2.2}, "250 °C": {"prefactor_THz": 340.0, "log10_of_the_rate_per_second": {"HSE06": -1.4, "DD-PBE0": -2.3, "HISS": -3.4, "HSE06, relaxed": -1.3}, "range_in_decades": 2.1, "H's_rate_over_D's": 1.7}, "400 °C": {"prefactor_THz": 270.0, "log10_of_the_rate_per_second": {"HSE06": 2.0, "DD-PBE0": 1.3, "HISS": 0.5, "HSE06, relaxed": 2.1}, "range_in_decades": 1.6, "H's_rate_over_D's": 1.6}}, "notes": ["At the saddle, in r²SCAN, the highest filled level lies over the conduction edge or within 0.3 eV of it, so in a larger cell the band may take its electrons."]}]}], "note_on_the_runs": "A run of rough relaxations has up to four, with the time of all and the steps of the longest.", "run_times": ["rough r²SCAN relaxations of a search, in our DFT code, 10 runs (169 atoms): 167 to 510 s each on 8 vCPUs (AMD EPYC).", "rough r²SCAN bands, with their saddles and descents, in our DFT code, 41 runs (169 atoms): 188 to 3,084 s each on 8 vCPUs (AMD EPYC, Intel Xeon).", "r²SCAN saddle search and single point, in our DFT code, 6 runs (169 atoms): 328 to 384 s each on 8 vCPUs (AMD EPYC).", "single points in HSE06, DD-PBE0, HISS, with the search for lower states, in our DFT code, 10 runs (169 atoms): 41 to 115 s each on one H200.", "HSE06 saddle search and single point, in our DFT code, 5 runs (169 atoms): 37 to 45 s each on one H200.", "r²SCAN relaxation and single point, in our DFT code, 5 runs (169 atoms): 255 to 320 s each on 8 vCPUs (AMD EPYC).", "HSE06 relaxation and single point, in our DFT code, 5 runs (169 atoms): 22 to 27 s each on one H200.", "the whole cell's rough r²SCAN force constants, by finite differences, in our DFT code, 7 runs (169 atoms): 181 to 354 s each on one H200."]}